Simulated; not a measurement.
{"formula": "TeSeO4", "space_group": "Cc", "property": "point defect", "of": {"defect": "interstitial H"}, "method": {"name": "r²SCAN supercell at one k-point, searched from several starting structures in PBEsol, corrected for its size, and set against HSE06's band edges", "program": "VASP 6.6.1, with our DFT code for the band edges and the permittivity, and pydefect 0.10.1 for the correction", "known_error": "This sort of defect wasn't checked systematically, but donors' levels deeper than 0.1 eV were 0.4 eV from measured ones on average, and anion vacancies' 0.6 eV; formation energies were 0.5 eV off for Schottky and Frenkel pairs, nearly all in halides, and a like calculation of neutral oxygen vacancies was 0.8 eV off."}, "notes": ["Charges from +1 to −1 were calculated, in a supercell of 60 atoms whose images lie 9.8 Å apart. There, at one mean-value k-point, away from Γ, VASP relaxed eleven defect structures with PBEsol, and then, with r²SCAN, the best at each charge that the defect held. A relaxation stops, often at its first step in the second functional, once it is predicted to gain under 4 meV more in the first or 8 meV in the second, and that gain is counted. One that runs out of steps may have up to 50 meV left. The size correction (after Kumagai and Oba) uses a static permittivity taken as 7 to 165 by axis. In our DFT code's perturbation theory with r²SCAN a polar vibration is too near zero in frequency to fix the permittivity, and that vibration is taken as real and very soft.", "Only its likeliest places were calculated, so a lower one may have been missed. Only the nearest neighbours are listed, so longer bonds may be left out. HSE06 often makes so wide a gap too narrow, by a few tenths of an eV or, in the widest, by over 2 eV, so levels may lie further from one edge or both than is given, and one just inside the true gap may be missed. The edges' error also passes into the formation energies of charged states, and of those with a shallow or localised carrier.", "The remaining notes are on the crystal's structure and ground state.", "The gap in r²SCAN is typically 20 to 30% too narrow, by our tests.", "With spin–orbit coupling a gap in r²SCAN is usually too narrow, so it needn't be nearer the real one than the gap without."], "values": {"host_band_gap_eV": 4.19, "stable_charges": [1, -1], "transition_levels": [{"charges": "+1/-1", "above_valence_band_eV": 2.64, "below_conduction_band_eV": 1.55}], "formation_energy_with_fermi_level_at_valence_band_top_eV": {"+1": -1.23, "0": 1.67, "-1": 4.04}, "formation_energy_with_fermi_level_in_mid_gap_eV": 0.86, "growth_for_these_energies": {"favours_the_defect": "most", "chemical_potentials_from_elements_at_0_K_eV": {"H": -1.01}, "in_equilibrium_with": ["elemental Se", "solid Te₃SeO₈ from the Materials Project", "solid H₂O from the Materials Project"]}, "capture_of_a_carrier": {"charge_before": -1, "captures": "hole", "zero_phonon_line_eV": 2.37, "relaxation_energy_eV": 1.14, "mean_phonon_energy_meV": 53, "huang_rhys_factor": null, "classical_barrier_to_nonradiative_capture_eV": 0.33, "emission_peak_if_radiative_eV": 1.23, "emission_width_at_300_K_eV": 0.66}}, "structure": {"cell": {"a": 8.078, "b": 12.558, "c": 4.462, "beta": 123.4}, "sites": [["Te", "4a", 0, 0.1107, 0], ["Se", "4a", 0.0014, 0.3777, 0.2583], ["O", "4a", 0.1881, 0.3902, 0.1809], ["O", "4a", 0.3146, 0.1068, 0.3123], ["O", "4a", 0.498, 0.4528, 0.885], ["O", "4a", 0.4988, 0.2544, 0.8238]], "relaxed_in": "r²SCAN", "starting_structure": "a measured one from the Crystallography Open Database"}, "ground_state": {"method": "r²SCAN", "program": "our DFT code", "energy_above_hull_meV_per_atom": 0, "magnetic_order": "none"}, "notes_on_the_results": {"notes": ["Aligned by the mean electrostatic potential, HSE06's valence-band top lies 0.49 eV below r²SCAN's, and its conduction-band bottom 0.32 eV above r²SCAN's, whose gap is 3.39 eV with the supercell's settings. These values leave out spin–orbit coupling, which narrows the ground state's gap by 0.13 eV. Unless it is said below, a deep level stays put while those edges move, so its depth changes by that edge's shift.", "The level (+1/−1) takes more than one electron at once (negative U), and there the charge 0 lies 0.26 eV higher.", "At a charge of +1, it has 1 O at 1.06 Å. At a charge of −1, it has 1 O at 0.98 Å, and one Se atom has moved 1.0 Å away from it.", "From H₂ gas at 1000 K and 1 bar, whatever else that would form, H⁺ costs −1.54 eV with the Fermi level at the valence-band top.", "At a charge of −1 the defect can capture a hole from the valence-band top, which frees 2.37 eV. The atoms then move, by 6.3 amu^½ Å in mass-weighted distance, and give 1.14 eV to phonons, so the emission peaks at 1.23 eV. Of that relaxation, 0.34 eV is the correction for the cell's size, mostly for the ions' polarisation beyond it. The motion and its forces are only those within the cell. By the forces that set off that motion, the phonons' mean energy is 53 meV, and so the Huang–Rhys factor is 21. That makes the band 0.58 eV wide at half its height in the cold, and 0.66 eV at 300 K. The two states' parabolas cross 0.33 eV up, which is the classical barrier to capture without light. Any error in HSE06's gap passes into these energies. This capture is at the level (0/−1), 2.37 eV above the valence-band top and 1.82 eV below the conduction-band bottom. That isn't among the levels above, since the state at a charge of 0 misses being stable by 0.26 eV where it comes nearest. In that state, with one unpaired electron and 59% of the atoms' spin on one Se, it has 1 O at 1.00 Å. Stiff modes rule the phonons' mean energy, and far softer ones the atoms' motion, so that Huang–Rhys factor can't be trusted. The hole is taken from its band's edge, though by this method it first traps itself in this crystal, by 0.54 eV, which would lower the zero-phonon line by as much. In our tests in GaN, this method's emission peaks were 0.15 to 0.9 eV too low.", "In r²SCAN the lowest state at a charge of −1 came from the proton's own structure, and lies 0.65 eV below the best from the other starting structures. From +1 to that state the H stays bonded to O, and one Se–O bond lengthens from 1.78 to 2.95 Å.", "H is bonded at −1 as it is at +1, so it isn't a hydride there, and the two electrons are on the host.", "H₂ and O₂ are taken as no richer than at 1000 K and 1 bar, and all else is at 0 K. Steam and hydrogen's other gaseous compounds are counted only as solids at 0 K, so in a crystal that hydrogen reduces easily the true formation energy is higher. With the Fermi level less than 1.23 eV above the valence-band top, or less than 0.15 eV below the conduction-band bottom, its energy is below zero, so it would form until it had pushed the Fermi level back.", "The remaining notes are on the crystal's structure and ground state.", "The crystal's structure is within 0.1 Å of space group Ima2.", "The crystal's relaxation began in space group P1 with 12 atoms in the primitive cell, and ended within 0.03 Å of the higher symmetry of space group Cc."]}, "run_times": {"this_property": ["Our DFT code, r²SCAN single point (12 atoms, 45 k-points): 9 s on 4 vCPUs (AMD EPYC).", "Our DFT code, r²SCAN single point (12 atoms, 210 k-points): 10 s on 16 vCPUs (AMD EPYC).", "Our DFT code, HSE06 single point with band energies (12 atoms, 45 k-points, bands at 6 k-points): 77 s on 16 vCPUs (AMD EPYC).", "Our DFT code, r²SCAN single point with band energies (12 atoms, 112 k-points, bands at 4 k-points): 23 s on 4 vCPUs (AMD EPYC).", "Our DFT code, r²SCAN DFPT Γ-point phonons, permittivity and Born charges with their ground state (12 atoms, 45 k-points, 256-point k-mesh for the density and further k-points of its own for the field's response): 62 s on 16 vCPUs (AMD EPYC).", "Our DFT code, r²SCAN DFPT Γ-point phonons with their ground state (12 atoms, 200 k-points): 77 s on 16 vCPUs (AMD EPYC).", "pydefect, finite-size charge corrections, 13 runs: 2 to 3 s each on 4 vCPUs (AMD EPYC), summing to 38 s.", "Its runs, timed or not, include those on the perfect crystal, and any on an element, but not those behind its hull of competing phases."]}}